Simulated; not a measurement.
{"formula": "Sr2MnAlO5", "space_group": "Ima2", "property": "effective masses", "method": {"name": "r²SCAN+U without spin–orbit coupling or phonons, as the bare bands' conductivity masses, averaged over each edge's carriers at 300 K", "program": "The DFT code and BoltzTraP2 26.3.1"}, "notes": ["A carrier's mass is the harmonic mean over directions.", "The distance to the next band is the least at one k-point, among the states within 0.1 eV of the edge.", "The moments are held in their order, which a real crystal may have lost at 300 K. Another order, even of nearly the same energy, can halve or double a heavy mass.", "Values are capped at 50 mₑ. A heavier mass is only rough, and the interpolation's noise can make it far too light.", "These masses can depend strongly on the U, and with the same U two codes differed by a quarter in one of our tests. Real carriers in such a crystal may hop as small polarons, which are left out.", "Coordinates of k are in the reciprocal axes of the conventional cell.", "The remaining notes are on the crystal's structure and ground state.", "In our tests on oxides, the gap in r²SCAN with a U missed measured ones by 0.5 eV on average, and was about as often too wide as too narrow.", "r²SCAN+U can choose the wrong magnetic order, or give one to a crystal that really has none."], "caution": "Some of these results are doubtful; see the notes after them.", "values": {"electron_mass_mₑ": 0.62, "electron_masses_by_direction_mₑ": {"along b": 0.38, "along c": 0.45, "along a": "over 50"}, "electron_density_of_states_mass_mₑ": 1.7, "effective_density_of_conduction_states_at_300_K_per_cm3": 5.3e+19, "conduction_bottom_at": "Γ", "distance_to_the_next_conduction_band_of_its_spin_eV": 2.47, "hole_mass_mₑ": 4.8, "hole_masses_by_direction_mₑ": {"along a": 3.8, "along b": 5.4, "along c": 5.7}, "hole_density_of_states_mass_mₑ": 7.9, "effective_density_of_valence_states_at_300_K_per_cm3": 5.6e+20, "valence_top_at": "zone-boundary point k = (0.5, 0.5, 0)", "distance_to_the_next_valence_band_of_its_spin_eV": 0.14}, "structure": {"cell": {"a": 15.853, "b": 5.549, "c": 5.356}, "sites": [["Sr", "8c", 0.1144, 0.0157, 0], ["Mn", "4a", 0, 0, 0.4969], ["Al", "4b", 0.25, 0.5732, 0.0316], ["O", "4b", 0.25, 0.657, 0.3524], ["O", "8c", 0.0065, 0.7481, 0.248], ["O", "8c", 0.15, 0.0531, 0.4809]], "relaxed_in": "r²SCAN+U (U = 1.7 eV on Mn)", "starting_structure": "a guess, made by putting other elements into another crystal's structure, and relaxing or resizing it with learned potentials"}, "ground_state": {"method": "r²SCAN+U", "program": "dft", "energy_above_hull_meV_per_atom": 3, "magnetic_order": "antiferromagnetic"}, "notes_on_the_results": {"notes": ["Electrons, whose edge lies at Γ: 0.38 mₑ along b, 0.45 along c and 15000 along a, with a harmonic mean of 0.62. Their density-of-states mass, with all bands and valleys, is 1.65 mₑ. At the edge's own wavevector, the next band of its spin lies 2.57 eV higher. Among the states within 0.1 eV of the edge, that vertical distance falls to about 2.47 eV.", "The gap of these bands, 1.47 eV, is well under HSE06's, 2.87, but HSE06 can overstate the gaps of such compounds, so either may be the nearer.", "The remaining notes are on the crystal's structure and ground state.", "Against the structure on which the magnetic orders were first compared, the lowest one's relaxation strains the crystal by up to 2.3% and shifts atoms by up to 0.07 Å."], "on_the_method": {"known_error": "We have no test on magnets or on bands as narrow as its holes', whose masses depend strongly on the functional and the U, and whose real carriers often hop as small polarons."}}, "run_times": {"this_property": ["r²SCAN+U single point with band energies, 7 runs (18 atoms, 200 k-points, spin-polarised): from 24 s (bands at 1 k-point) to 85 s (bands at 320 k-points) on 16 vCPUs (AMD EPYC), summing to 6.3 min.", "BoltzTraP2, band interpolation and Boltzmann transport (18 atoms, 10 bands, 634 irreducible k-points): 32 s on 4 vCPUs (Intel Xeon).", "Together these used 1.7 vCPU-hours."]}}